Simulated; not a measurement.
{"formula": "Ca3C3Se", "space_group": "P-6m2", "property": "second-order optical susceptibility", "method": {"name": "r²SCAN perturbation theory to third order, for the electrons at low frequency with the ions held", "program": "The DFT code, with our own scripts for the figures over directions", "known_error": "In our tests on CdTe, ZnGeP₂, GaAs and ZnO, whose gaps in r²SCAN are under 1.5 eV, the largest entries were 1.2, 1.2, 1.35 and 3.2 times those measured with infrared light (ZnO's by Zu et al., arXiv:2304.14532), and a smaller entry was far rougher."}, "notes": ["The response has local fields but no excitons, and keeps r²SCAN's own gap, which is about 1.5 eV on its k-mesh, though a mesh can miss the band edges.", "d is half of χ⁽²⁾, in Voigt's notation with x along a and z along c. Symmetry, and Kleinman's at low frequency, gives the entries that aren't listed, and all change sign in the inverted crystal.", "A powder's d is Kurtz and Perry's root mean square over orientations, which ignores phase matching. The largest d is a size, without its sign.", "Miller's ratio is the powder's d over the cube of the mean linear susceptibility.", "A direction in square brackets is a lattice vector's.", "The remaining notes are on the crystal's structure and ground state.", "The gap in r²SCAN is typically 20 to 30% too narrow, by our tests."], "structure": {"cell": {"a": 4.076, "c": 9.236}, "sites": [["Ca", "1a", 0, 0, 0], ["Ca", "2h", "1/3", "2/3", 0.3053], ["C", "1e", "2/3", "1/3", 0], ["C", "2i", "2/3", "1/3", 0.1439], ["Se", "1b", 0, 0, 0.5]], "relaxed_in": "r²SCAN", "starting_structure": "a calculated one from the Open Quantum Materials Database"}, "values": {"powder_d_pm_per_V": 4.45, "largest_d_with_pump_and_harmonic_polarised_alike_pm_per_V": 6.45, "light_polarised_for_that_d": "along [1 −1 0]", "d_pm_per_V": {"d22": -6.45}, "refractive_indices_for_light_polarised": {"across c": 2.149, "along c": 2.53}, "miller_ratio_pm_per_V": 0.06}, "ground_state": {"method": "r²SCAN", "program": "dft", "energy_above_hull_meV_per_atom": 95, "magnetic_order": "none"}, "run_times": {"this_property": ["r²SCAN DFPT Raman tensors and χ⁽²⁾ with their ground state (7 atoms, 108 k-points, 256-point k-mesh for the density and further k-points of its own for the field's response): 29 s on 16 vCPUs (AMD EPYC)."]}}